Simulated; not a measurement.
{"formula": "Co2Ga3", "space_group": "P-3m1", "property": "Bader charges", "method": {"name": "r²SCAN, with Bader's analysis of the density", "program": "our DFT code", "known_error": "In our tests on over 100 crystals, our DFT code's and VASP's mean charges of an element differed by 0.01 e in the median, and by about 0.3 e at most, in perchlorates, where our DFT code's match a calculation with all the electrons."}, "notes": ["A Bader charge is not an oxidation state: in a salt it's usually smaller, and in an alloy it also counts how the atoms share the space.", "Our own script averages the atoms' charges, and gives any maximum of the density on a bond between two like atoms of a non-metal or metalloid to those atoms.", "Electrons between the atoms, as in an electride, count as an atom's unless the density has a maximum there.", "The remaining notes are on the crystal's structure and ground state.", "r²SCAN puts the magnetic metals Cr, Fe and Co too low in energy beside many of their compounds, so one that has been made can seem unstable, most of all where that element is among its competing phases.", "r²SCAN can give a metal moments that are too large, or that the real one lacks, and can choose the wrong order."], "caution": "The crystal's structure or ground state is in some doubt; see the notes after the results.", "values": {"mean_charges_e": {"Co": -0.39, "Ga": 0.26}, "mean_basin_volumes_Å3": {"Co": 12.6, "Ga": 14.0}}, "structure": {"cell": {"a": 4.003, "c": 4.856}, "sites": [["Co", "2d", "1/3", "2/3", 0.1361], ["Ga", "1a", 0, 0, 0], ["Ga", "2d", "1/3", "2/3", 0.6363]], "relaxed_in": "r²SCAN", "starting_structure": "a calculated one from the Alexandria database"}, "ground_state": {"method": "r²SCAN", "program": "our DFT code", "energy_above_hull_meV_per_atom": 33, "magnetic_order": "ferromagnetic", "kind_of_order_is_decided_in_this_method": false}, "notes_on_the_results": {"notes": ["The remaining notes are on the crystal's structure and ground state.", "The magnetic order is undecided, since the lowest states are too close to rank with confidence."]}, "run_times": {"this_property": ["Our DFT code, r²SCAN single point with Bader charges (5 atoms, 1,470 k-points, spin-polarised): 43 s on 4 vCPUs (AMD EPYC)."]}}